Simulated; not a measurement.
{"material": "amorphous Zr₀.₇Ta₀.₃O₂.₁₅ on SiGe₃", "family": "amorphous insulators on silicon, germanium and other cubic channels", "design": {"channel": "SiGe3", "host": "Zr", "guest": "Ta", "share": 0.3, "nitrogen": 0}, "what": "one periodic stack of amorphous Zr₀.₇Ta₀.₃O₂.₁₅ and SiGe₃(001), with two interfaces", "formula": "Ta12Zr28Ge64O102Si24", "method": "A stack is periodic, with two abrupt interfaces on SiGe₃(001), and has no native oxide, interlayer, hydrogen or fixed charge. The insulator has just enough extra anions to take the electrons of the faces' cut bonds. The channel is an unstrained, ordered cell of eight atoms, and not a random alloy. The insulator was melted and quenched between the faces by the learned potential PET-MAD, with every mass set to 25 u, under restraints that keep the channel whole, its back bonds free of anions, the anions apart and the film unpolarised. Then r²SCAN relaxed it for up to about eight steps at one k-point, with the channel's inner planes held, and lined up the two sides by the potentials at their atoms. The insulator's edges are medians over 6 cells of the glass alone, which PET-MAD quenched and r²SCAN relaxed. They are from PBE0 with 1/ε∞ of exact exchange, in one snapshot of PET-MAD's zero-point and 300 K vibrations. The channel's edges are HSE06's at r²SCAN's lattice, with the valence edge raised as spin–orbit coupling raises r²SCAN's. The code is our DFT code, but for the channel's lattice and spin–orbit shift and the glass's ε∞, which are VASP's.", "check_against_measurements": {"summary": "This method failed its check, against internal photoemission from one group on 12 channels and photoemission from seven groups on silicon. Between channels, a change in the insulator's conduction edge over the channel's valence edge was 0.68 eV off (root mean square), where 0.5 was allowed and predicting no change gives 0.70. A change of insulator was 0.69 eV off for electrons, against 0.64, and 0.87 for holes, against 0.92. Without silica, both were about twice as far off as predicting no change. Against internal photoemission, the conduction edges of insulators other than silica lay 0.5 eV too low on silicon, on average, and 0.5 eV too high on germanium. Barriers for holes were 0.7 eV too high on average, and Al₂O₃'s and HfO₂'s on silicon 0.9 to 2.3 eV too high. Nine of the alloy channels weren't compared, SiGe among them. The channel's gap, which the barrier for electrons subtracts, is unchecked, as are the density, the permittivity and the bonds.", "properties": {}}, "caveats": ["The potential feels no long-range field, and it sets where the ions near the interface end up, and so the interface's dipole. Melting eight pairs again in r²SCAN moved their mean barriers by up to 0.7 eV, and the standard errors leave that out.", "A stack has a gap if r²SCAN gives it over 0.3 eV at its one k-point. The others are averaged in, and the mean is unsound if they are the majority.", "By our own rule, a cell is partly crystallised if its cations' strongest Bragg peak is over half a perfect crystal's. Glassy ones have 0.15 to 0.4 of it, and some lie between.", "The hybrid's gaps of these glasses can miss those of real films by about 2 eV either way. Silica's is 9.9 eV against a measured 8.9 (Afanas'ev and Stesmans, 2000)."], "this_stack": {"electron_barrier_ev": 0.884, "hole_barrier_ev": 3.917, "r2scan_gap_at_one_k_point_ev": 0.984}, "mean_of_all_stacks": {"electron_barrier_ev": 1.738, "hole_barrier_ev": 3.062, "percent_with_a_gap": 90.0}, "partly_crystallised": false, "strongest_bragg_peak_of_the_cations": 0.255, "mean_atom_of_the_channel_faces": {"bonds_to_insulator_anions": 2.0, "bonds_to_insulator_cations": 0.0, "bonds_along_the_face": 0.0, "share_with_under_four_bonds": 0.062}, "largest_force_left_ev_angstrom": 0.395, "quench_ps": 13.8, "structure_from_learned_potential": {"lattice_angstrom": [[11.229, 0.0, 0.0], [0.0, 11.229, 0.0], [0.0, 0.0, 32.336]], "sites_fractional": [["Ge", 0.0018, 0.9717, 0.4335], ["Ge", 0.2662, 0.2523, 0.4168], ["Ge", 0.0497, 0.519, 0.4318], ["Ge", 0.251, 0.7541, 0.442], ["Ge", 0.5436, 0.0289, 0.436], ["Ge", 0.734, 0.2555, 0.4261], ["Ge", 0.4593, 0.4637, 0.436], ["Ge", 0.7623, 0.7922, 0.4519], ["Ge", 0.3923, 0.1097, 0.386], ["Ge", 0.3687, 0.6267, 0.394], ["Ge", 0.8825, 0.1234, 0.3933], ["Ge", 0.8773, 0.6053, 0.3955], ["Si", 0.1341, 0.3817, 0.3834], ["Si", 0.1381, 0.8685, 0.3888], ["Si", 0.6117, 0.3837, 0.3872], ["Si", 0.6399, 0.8761, 0.395], ["Si", 0.2512, 0.9962, 0.3469], ["Si", 0.2565, 0.507, 0.3455], ["Si", 0.7542, 0.0005, 0.3494], ["Si", 0.7463, 0.4985, 0.3482], ["Ge", 0.0006, 0.2517, 0.3477], ["Ge", 0.9968, 0.7492, 0.35], ["Ge", 0.5029, 0.2506, 0.3449], ["Ge", 0.5054, 0.7507, 0.3519], ["Ge", 0.1264, 0.1236, 0.3039], ["Ge", 0.3736, 0.3764, 0.3039], ["Ge", 0.1264, 0.6236, 0.3039], ["Ge", 0.3736, 0.8764, 0.3039], ["Ge", 0.6264, 0.1236, 0.3039], ["Ge", 0.8736, 0.3764, 0.3039], ["Ge", 0.6264, 0.6236, 0.3039], ["Ge", 0.8736, 0.8764, 0.3039], ["Ge", 0.0014, 0.9986, 0.2595], ["Ge", 0.2486, 0.2514, 0.2595], ["Ge", 0.0014, 0.4986, 0.2595], ["Ge", 0.2486, 0.7514, 0.2595], ["Ge", 0.5014, 0.9986, 0.2595], ["Ge", 0.7486, 0.2514, 0.2595], ["Ge", 0.5014, 0.4986, 0.2595], ["Ge", 0.7486, 0.7514, 0.2595], ["Ge", 0.3736, 0.1236, 0.2161], ["Ge", 0.3736, 0.6236, 0.2161], ["Ge", 0.8736, 0.1236, 0.2161], ["Ge", 0.8736, 0.6236, 0.2161], ["Si", 0.1264, 0.3764, 0.2161], ["Si", 0.1264, 0.8764, 0.2161], ["Si", 0.6264, 0.3764, 0.2161], ["Si", 0.6264, 0.8764, 0.2161], ["Si", 0.2486, 0.9986, 0.1736], ["Si", 0.2486, 0.4986, 0.1736], ["Si", 0.7486, 0.9986, 0.1736], ["Si", 0.7486, 0.4986, 0.1736], ["Ge", 0.0014, 0.2514, 0.1736], ["Ge", 0.0014, 0.7514, 0.1736], ["Ge", 0.5014, 0.2514, 0.1736], ["Ge", 0.5014, 0.7514, 0.1736], ["Ge", 0.1264, 0.1236, 0.1302], ["Ge", 0.3736, 0.3764, 0.1302], ["Ge", 0.1264, 0.6236, 0.1302], ["Ge", 0.3736, 0.8764, 0.1302], ["Ge", 0.6264, 0.1236, 0.1302], ["Ge", 0.8736, 0.3764, 0.1302], ["Ge", 0.6264, 0.6236, 0.1302], ["Ge", 0.8736, 0.8764, 0.1302], ["Ge", 0.997, 0.0055, 0.085], ["Ge", 0.243, 0.2535, 0.0841], ["Ge", 0.9979, 0.5052, 0.0845], ["Ge", 0.2432, 0.7539, 0.0839], ["Ge", 0.4967, 0.0076, 0.0861], ["Ge", 0.7392, 0.2563, 0.087], ["Ge", 0.4952, 0.5092, 0.0848], ["Ge", 0.7421, 0.7547, 0.0842], ["Ge", 0.3694, 0.1264, 0.0407], ["Ge", 0.3637, 0.627, 0.0385], ["Ge", 0.8559, 0.1258, 0.0446], ["Ge", 0.8633, 0.6232, 0.0403], ["Si", 0.1197, 0.3815, 0.0406], ["Si", 0.1224, 0.8854, 0.0409], ["Si", 0.6228, 0.3861, 0.0438], ["Si", 0.6216, 0.8922, 0.0426], ["Si", 0.2636, 0.9869, 0.9975], ["Si", 0.2591, 0.4787, 0.996], ["Si", 0.7591, 0.9923, 0.9968], ["Si", 0.7626, 0.4754, 0.9979], ["Ge", 0.9649, 0.268, 0.0038], ["Ge", 0.9668, 0.7815, 0.0012], ["Ge", 0.4781, 0.2815, 0.0015], ["Ge", 0.4755, 0.7876, 0.0017], ["Ta", 0.7122, 0.8471, 0.8568], ["O", 0.7078, 0.4168, 0.7949], ["O", 0.7475, 0.1822, 0.7868], ["O", 0.1816, 0.4881, 0.8424], ["O", 0.3581, 0.3448, 0.448], ["O", 0.5612, 0.7564, 0.9587], ["O", 0.6963, 0.4886, 0.5391], ["O", 0.1184, 0.328, 0.5979], ["O", 0.8286, 0.4706, 0.7163], ["O", 0.9082, 0.9596, 0.5661], ["O", 0.9171, 0.6579, 0.6697], ["Zr", 0.1157, 0.3284, 0.7546], ["Zr", 0.0347, 0.5833, 0.7129], ["O", 0.3806, 0.9872, 0.6713], ["O", 0.8964, 0.2971, 0.8362], ["O", 0.5001, 0.4923, 0.4869], ["O", 0.5835, 0.972, 0.7471], ["O", 0.8077, 0.1524, 0.703], ["Zr", 0.5109, 0.3298, 0.6608], ["O", 0.0013, 0.4625, 0.4804], ["Zr", 0.6111, 0.1409, 0.9134], ["O", 0.9847, 0.7008, 0.7586], ["O", 0.6389, 0.0035, 0.8602], ["O", 0.9149, 0.5032, 0.6049], ["O", 0.585, 0.7618, 0.8762], ["O", 0.9122, 0.6179, 0.5325], ["O", 0.9577, 0.1035, 0.641], ["Zr", 0.0817, 0.1231, 0.9117], ["O", 0.9045, 0.8497, 0.442], ["O", 0.457, 0.5825, 0.5765], ["Ta", 0.4873, 0.0856, 0.5355], ["O", 0.5851, 0.8133, 0.6686], ["O", 0.8323, 0.7711, 0.6029], ["O", 0.2177, 0.7186, 0.8028], ["Zr", 0.8705, 0.839, 0.7704], ["O", 0.8616, 0.8951, 0.9869], ["O", 0.5237, 0.9861, 0.4885], ["O", 0.9713, 0.7907, 0.8318], ["O", 0.1219, 0.0946, 0.5617], ["O", 0.3553, 0.3747, 0.9865], ["O", 0.0047, 0.4333, 0.6722], ["Zr", 0.6246, 0.0619, 0.7989], ["O", 0.5896, 0.8139, 0.5902], ["O", 0.3422, 0.2544, 0.6711], ["O", 0.8329, 0.829, 0.8961], ["Zr", 0.0883, 0.3954, 0.5411], ["Ta", 0.9447, 0.6544, 0.5865], ["O", 0.2827, 0.3201, 0.7756], ["Ta", 0.286, 0.1064, 0.7007], ["O", 0.3248, 0.0667, 0.512], ["O", 0.1068, 0.927, 0.9002], ["O", 0.08, 0.3112, 0.9012], ["Zr", 0.3499, 0.4601, 0.8113], ["O", 0.1065, 0.6818, 0.5916], ["Ta", 0.8353, 0.4634, 0.5064], ["O", 0.3892, 0.6039, 0.8472], ["O", 0.4858, 0.1516, 0.812], ["Zr", 0.2515, 0.8385, 0.6686], ["O", 0.1338, 0.2133, 0.6998], ["O", 0.3559, 0.7432, 0.6274], ["Zr", 0.5859, 0.6203, 0.9197], ["O", 0.0071, 0.7436, 0.95], ["Zr", 0.7372, 0.8862, 0.5609], ["O", 0.7031, 0.6019, 0.6449], ["Zr", 0.9164, 0.122, 0.8113], ["O", 0.1792, 0.144, 0.4438], ["O", 0.1603, 0.2741, 0.5086], ["Zr", 0.0547, 0.6368, 0.8165], ["O", 0.9564, 0.231, 0.7524], ["O", 0.2181, 0.0472, 0.9544], ["O", 0.7917, 0.6352, 0.4446], ["O", 0.8943, 0.9096, 0.7037], ["O", 0.0496, 0.9988, 0.4856], ["Ta", 0.0046, 0.8008, 0.8948], ["O", 0.2196, 0.5133, 0.5426], ["Zr", 0.5525, 0.8067, 0.7358], ["Ta", 0.0466, 0.3731, 0.8514], ["O", 0.7321, 0.764, 0.7287], ["O", 0.9336, 0.5071, 0.8505], ["O", 0.3184, 0.7739, 0.8923], ["Zr", 0.7643, 0.1503, 0.6462], ["O", 0.2638, 0.5, 0.6384], ["O", 0.6401, 0.1494, 0.4505], ["Zr", 0.2752, 0.597, 0.9013], ["O", 0.0013, 0.1739, 0.9625], ["O", 0.7631, 0.3371, 0.6428], ["O", 0.4282, 0.5531, 0.9262], ["O", 0.639, 0.0382, 0.5643], ["Zr", 0.3381, 0.5801, 0.704], ["O", 0.7351, 0.9669, 0.6361], ["Zr", 0.3168, 0.9638, 0.9027], ["O", 0.7105, 0.0528, 0.9547], ["Zr", 0.274, 0.6046, 0.5901], ["O", 0.1708, 0.69, 0.6922], ["O", 0.8608, 0.3771, 0.9831], ["O", 0.4619, 0.0483, 0.9123], ["O", 0.9598, 0.088, 0.869], ["O", 0.1362, 0.6395, 0.4482], ["O", 0.6841, 0.2773, 0.8754], ["O", 0.7401, 0.7627, 0.808], ["Ta", 0.0316, 0.0114, 0.5986], ["O", 0.0447, 0.4845, 0.773], ["Ta", 0.827, 0.4864, 0.6575], ["O", 0.1296, 0.8982, 0.6228], ["O", 0.6883, 0.5356, 0.8748], ["O", 0.6127, 0.3189, 0.7122], ["O", 0.1592, 0.9893, 0.6972], ["Ta", 0.3558, 0.7731, 0.8293], ["O", 0.5328, 0.368, 0.604], ["O", 0.4814, 0.7775, 0.7918], ["O", 0.7764, 0.3593, 0.4658], ["O", 0.3419, 0.9399, 0.8385], ["O", 0.3782, 0.3275, 0.8482], ["O", 0.1915, 0.4609, 0.7132], ["Zr", 0.9824, 0.0767, 0.7123], ["O", 0.8012, 0.9723, 0.8097], ["O", 0.4213, 0.0281, 0.586], ["O", 0.9914, 0.0017, 0.7686], ["Zr", 0.5382, 0.6669, 0.6263], ["O", 0.4028, 0.533, 0.7568], ["O", 0.1081, 0.2476, 0.8152], ["O", 0.4796, 0.5279, 0.6693], ["Ta", 0.1707, 0.1094, 0.502], ["Zr", 0.3165, 0.1789, 0.8212], ["O", 0.7347, 0.82, 0.5049], ["O", 0.9045, 0.3576, 0.541], ["O", 0.3581, 0.8865, 0.9785], ["Zr", 0.541, 0.973, 0.6279], ["Zr", 0.7588, 0.3185, 0.7439], ["O", 0.3118, 0.1, 0.755], ["Zr", 0.5316, 0.4317, 0.5443], ["O", 0.5042, 0.2487, 0.5311], ["O", 0.5465, 0.2516, 0.954], ["Zr", 0.1626, 0.3581, 0.6542], ["O", 0.3848, 0.7591, 0.7103], ["O", 0.6944, 0.5372, 0.9606], ["O", 0.1022, 0.6696, 0.8801], ["Zr", 0.7855, 0.8018, 0.6696], ["Ta", 0.7576, 0.4073, 0.8491], ["O", 0.2025, 0.5375, 0.9548], ["O", 0.2389, 0.1185, 0.8758], ["O", 0.5826, 0.1472, 0.6474]]}, "structure_after_r2scan": {"lattice_angstrom": [[11.229, 0.0, 0.0], [0.0, 11.229, 0.0], [0.0, 0.0, 32.336]], "sites_fractional": [["Ge", 0.997, 0.9728, 0.4304], ["Ge", 0.2685, 0.2605, 0.4177], ["Ge", 0.0428, 0.5241, 0.4364], ["Ge", 0.2499, 0.751, 0.4473], ["Ge", 0.5375, 0.0345, 0.4335], ["Ge", 0.7347, 0.2484, 0.4252], ["Ge", 0.4624, 0.4703, 0.4335], ["Ge", 0.7552, 0.8034, 0.4482], ["Ge", 0.3879, 0.1165, 0.3851], ["Ge", 0.3635, 0.6313, 0.3944], ["Ge", 0.8815, 0.1238, 0.3914], ["Ge", 0.8773, 0.6104, 0.3956], ["Si", 0.1296, 0.3867, 0.3865], ["Si", 0.1422, 0.8659, 0.3911], ["Si", 0.6168, 0.3839, 0.388], ["Si", 0.6323, 0.884, 0.3928], ["Si", 0.2492, 0.9951, 0.347], ["Si", 0.2552, 0.5071, 0.3461], ["Si", 0.7537, 0.0019, 0.3478], ["Si", 0.7491, 0.4996, 0.3478], ["Ge", 0.0025, 0.254, 0.3475], ["Ge", 0.9999, 0.7514, 0.3501], ["Ge", 0.5057, 0.2531, 0.3445], ["Ge", 0.5024, 0.7499, 0.351], ["Ge", 0.1264, 0.1236, 0.3039], ["Ge", 0.3736, 0.3764, 0.3039], ["Ge", 0.1264, 0.6236, 0.3039], ["Ge", 0.3736, 0.8764, 0.3039], ["Ge", 0.6264, 0.1236, 0.3039], ["Ge", 0.8736, 0.3764, 0.3039], ["Ge", 0.6264, 0.6236, 0.3039], ["Ge", 0.8736, 0.8764, 0.3039], ["Ge", 0.0014, 0.9986, 0.2595], ["Ge", 0.2486, 0.2514, 0.2595], ["Ge", 0.0014, 0.4986, 0.2595], ["Ge", 0.2486, 0.7514, 0.2595], ["Ge", 0.5014, 0.9986, 0.2595], ["Ge", 0.7486, 0.2514, 0.2595], ["Ge", 0.5014, 0.4986, 0.2595], ["Ge", 0.7486, 0.7514, 0.2595], ["Ge", 0.3736, 0.1236, 0.2161], ["Ge", 0.3736, 0.6236, 0.2161], ["Ge", 0.8736, 0.1236, 0.2161], ["Ge", 0.8736, 0.6236, 0.2161], ["Si", 0.1264, 0.3764, 0.2161], ["Si", 0.1264, 0.8764, 0.2161], ["Si", 0.6264, 0.3764, 0.2161], ["Si", 0.6264, 0.8764, 0.2161], ["Si", 0.2486, 0.9986, 0.1736], ["Si", 0.2486, 0.4986, 0.1736], ["Si", 0.7486, 0.9986, 0.1736], ["Si", 0.7486, 0.4986, 0.1736], ["Ge", 0.0014, 0.2514, 0.1736], ["Ge", 0.0014, 0.7514, 0.1736], ["Ge", 0.5014, 0.2514, 0.1736], ["Ge", 0.5014, 0.7514, 0.1736], ["Ge", 0.1264, 0.1236, 0.1302], ["Ge", 0.3736, 0.3764, 0.1302], ["Ge", 0.1264, 0.6236, 0.1302], ["Ge", 0.3736, 0.8764, 0.1302], ["Ge", 0.6264, 0.1236, 0.1302], ["Ge", 0.8736, 0.3764, 0.1302], ["Ge", 0.6264, 0.6236, 0.1302], ["Ge", 0.8736, 0.8764, 0.1302], ["Ge", 0.9989, 0.0038, 0.0863], ["Ge", 0.2456, 0.2526, 0.0844], ["Ge", 0.0022, 0.5013, 0.0851], ["Ge", 0.2465, 0.7521, 0.0848], ["Ge", 0.4992, 0.0043, 0.0862], ["Ge", 0.7413, 0.2539, 0.0875], ["Ge", 0.4975, 0.5065, 0.0853], ["Ge", 0.745, 0.7512, 0.0851], ["Ge", 0.3728, 0.1256, 0.0407], ["Ge", 0.3665, 0.6245, 0.039], ["Ge", 0.8602, 0.1232, 0.0454], ["Ge", 0.8689, 0.6198, 0.0416], ["Si", 0.1259, 0.381, 0.0397], ["Si", 0.1289, 0.8872, 0.0424], ["Si", 0.6257, 0.383, 0.044], ["Si", 0.6227, 0.8834, 0.0431], ["Si", 0.2684, 0.9861, 0.9979], ["Si", 0.2683, 0.4781, 0.9956], ["Si", 0.7669, 0.9796, 0.0012], ["Si", 0.7691, 0.4725, 0.0003], ["Ge", 0.9707, 0.2661, 0.0058], ["Ge", 0.9804, 0.7754, 0.0056], ["Ge", 0.4835, 0.2775, 0.0017], ["Ge", 0.4769, 0.7807, 0.0012], ["Ta", 0.7515, 0.8373, 0.8548], ["O", 0.6637, 0.4065, 0.7907], ["O", 0.746, 0.1926, 0.7902], ["O", 0.1955, 0.4811, 0.8455], ["O", 0.3603, 0.353, 0.449], ["O", 0.5482, 0.7395, 0.9558], ["O", 0.6774, 0.4319, 0.5382], ["O", 0.1129, 0.3447, 0.5988], ["O", 0.8016, 0.475, 0.7164], ["O", 0.906, 0.9712, 0.5628], ["O", 0.9099, 0.6694, 0.6743], ["Zr", 0.1026, 0.3487, 0.754], ["Zr", 0.0372, 0.6091, 0.7134], ["O", 0.3767, 0.0024, 0.6713], ["O", 0.8795, 0.3258, 0.8393], ["O", 0.5031, 0.5034, 0.4848], ["O", 0.6137, 0.9774, 0.7505], ["O", 0.8002, 0.1632, 0.6996], ["Zr", 0.4986, 0.3408, 0.6576], ["O", 0.0012, 0.4624, 0.4866], ["Zr", 0.6095, 0.1106, 0.9176], ["O", 0.9818, 0.7273, 0.7587], ["O", 0.6496, 0.9717, 0.8629], ["O", 0.9116, 0.5264, 0.606], ["O", 0.643, 0.7296, 0.8748], ["O", 0.8599, 0.6054, 0.5279], ["O", 0.9547, 0.1117, 0.6388], ["Zr", 0.0865, 0.1369, 0.912], ["O", 0.9024, 0.8496, 0.4397], ["O", 0.4629, 0.594, 0.5755], ["Ta", 0.4699, 0.0767, 0.5331], ["O", 0.5847, 0.8332, 0.6675], ["O", 0.8446, 0.7792, 0.5989], ["O", 0.2108, 0.7246, 0.7955], ["Zr", 0.8616, 0.8598, 0.7633], ["O", 0.8715, 0.8847, 0.9915], ["O", 0.5149, 0.9864, 0.4858], ["O", 0.9424, 0.79, 0.8376], ["O", 0.1205, 0.0943, 0.5632], ["O", 0.3654, 0.3753, 0.9851], ["O", 0.9967, 0.452, 0.6759], ["Zr", 0.6347, 0.0575, 0.8062], ["O", 0.5985, 0.8181, 0.5896], ["O", 0.3305, 0.2695, 0.6691], ["O", 0.847, 0.8436, 0.9045], ["Zr", 0.1048, 0.4022, 0.5391], ["Ta", 0.936, 0.6565, 0.5746], ["O", 0.2673, 0.3301, 0.7767], ["Ta", 0.2779, 0.1213, 0.6989], ["O", 0.3092, 0.0391, 0.5131], ["O", 0.1025, 0.9393, 0.9014], ["O", 0.0783, 0.325, 0.9036], ["Zr", 0.3575, 0.4631, 0.8074], ["O", 0.1035, 0.6531, 0.5692], ["Ta", 0.8271, 0.4315, 0.5125], ["O", 0.3842, 0.6143, 0.8407], ["O", 0.4741, 0.1104, 0.8131], ["Zr", 0.2544, 0.8532, 0.6658], ["O", 0.1251, 0.2299, 0.6996], ["O", 0.3534, 0.7493, 0.6255], ["Zr", 0.6003, 0.6074, 0.919], ["O", 0.0285, 0.741, 0.9538], ["Zr", 0.7358, 0.8992, 0.5575], ["O", 0.7015, 0.6192, 0.6442], ["Zr", 0.9222, 0.1426, 0.8098], ["O", 0.1848, 0.1494, 0.4456], ["O", 0.1621, 0.2691, 0.511], ["Zr", 0.0479, 0.656, 0.8164], ["O", 0.9444, 0.2501, 0.7501], ["O", 0.2248, 0.0487, 0.9545], ["O", 0.7741, 0.6489, 0.4377], ["O", 0.887, 0.9259, 0.7002], ["O", 0.0359, 0.0054, 0.484], ["Ta", 0.0111, 0.8043, 0.9007], ["O", 0.2753, 0.4739, 0.5467], ["Zr", 0.561, 0.8182, 0.7364], ["Ta", 0.0444, 0.3913, 0.8544], ["O", 0.733, 0.7697, 0.7228], ["O", 0.9633, 0.5374, 0.8543], ["O", 0.3353, 0.7787, 0.8898], ["Zr", 0.7621, 0.166, 0.6419], ["O", 0.2536, 0.5219, 0.6372], ["O", 0.6358, 0.1495, 0.4507], ["Zr", 0.2851, 0.5982, 0.8987], ["O", 0.004, 0.1743, 0.963], ["O", 0.7626, 0.3531, 0.6413], ["O", 0.4397, 0.5399, 0.9159], ["O", 0.6277, 0.0428, 0.5617], ["Zr", 0.3376, 0.5948, 0.7018], ["O", 0.7375, 0.9801, 0.6312], ["Zr", 0.3077, 0.9618, 0.9011], ["O", 0.7166, 0.0341, 0.9583], ["Zr", 0.2793, 0.6105, 0.5853], ["O", 0.1725, 0.7103, 0.6919], ["O", 0.8662, 0.3741, 0.9852], ["O", 0.4617, 0.0238, 0.9129], ["O", 0.9675, 0.113, 0.8672], ["O", 0.1394, 0.6309, 0.4571], ["O", 0.6562, 0.218, 0.868], ["O", 0.7305, 0.783, 0.7985], ["Ta", 0.0272, 0.0108, 0.5981], ["O", 0.0385, 0.5078, 0.7724], ["Ta", 0.823, 0.502, 0.6593], ["O", 0.1218, 0.8878, 0.6204], ["O", 0.6855, 0.4817, 0.8769], ["O", 0.5968, 0.3123, 0.7092], ["O", 0.1524, 0.0063, 0.6917], ["Ta", 0.342, 0.7809, 0.825], ["O", 0.5113, 0.3679, 0.6005], ["O", 0.4714, 0.8027, 0.7907], ["O", 0.7943, 0.3348, 0.4672], ["O", 0.3055, 0.9424, 0.8368], ["O", 0.4117, 0.3252, 0.8382], ["O", 0.1888, 0.479, 0.7131], ["Zr", 0.9753, 0.0954, 0.7088], ["O", 0.8184, 0.9832, 0.8119], ["O", 0.4149, 0.0149, 0.5854], ["O", 0.9883, 0.0225, 0.7646], ["Zr", 0.5359, 0.6781, 0.6243], ["O", 0.4042, 0.5395, 0.7533], ["O", 0.0859, 0.2661, 0.8137], ["O", 0.4759, 0.5339, 0.6667], ["Ta", 0.1629, 0.1033, 0.5011], ["Zr", 0.3192, 0.1819, 0.8193], ["O", 0.7328, 0.8329, 0.5022], ["O", 0.9188, 0.3457, 0.5476], ["O", 0.3582, 0.8809, 0.9802], ["Zr", 0.543, 0.9835, 0.6259], ["Zr", 0.7403, 0.3207, 0.7409], ["O", 0.3026, 0.1133, 0.7533], ["Zr", 0.4957, 0.4244, 0.5398], ["O", 0.4703, 0.2399, 0.5289], ["O", 0.5489, 0.2336, 0.9545], ["Zr", 0.1555, 0.3771, 0.6544], ["O", 0.3912, 0.7701, 0.7084], ["O", 0.7046, 0.5344, 0.9619], ["O", 0.1225, 0.6955, 0.8758], ["Zr", 0.782, 0.8132, 0.6647], ["Ta", 0.7137, 0.358, 0.8432], ["O", 0.2201, 0.542, 0.9535], ["O", 0.244, 0.1336, 0.8754], ["O", 0.5822, 0.1568, 0.6434]]}, "definitions": "The barrier for holes is the channel's valence edge less the insulator's, and that for electrons is the insulator's conduction edge less the channel's. By our own rule, the glass's valence edge passes over one filled level for every 20 anions, which in oxides usually puts it 0.2 to 0.7 eV under the highest, and with nitrogen can put it further. Its conduction edge passes over up to as many empty levels that are spread over fewer than ten atoms.", "run_times": ["r²SCAN and HSE06 on the channel's crystal in our DFT code (8 atoms): 227 s on 16 vCPUs (AMD EPYC).", "melt, quench and vibrations of the glass with PET-MAD, 6 runs (104 atoms): 2,234 to 3,612 s each on 4 vCPUs (AMD EPYC).", "r²SCAN relaxation of the glass in our DFT code, 6 runs (104 atoms): 154 to 640 s each on 16 vCPUs (AMD EPYC, Intel Xeon).", "levels of the glass in our DFT code, once with HSE06 and twice with dielectric-dependent PBE0, 6 runs (104 atoms): 223 to 588 s each on 16 vCPUs (AMD EPYC, Intel Xeon).", "melt and quench of the insulator on the channel with PET-MAD, 10 runs (230 atoms): 1,165 to 2,558 s each on 16 vCPUs (AMD EPYC).", "r²SCAN relaxation of the stack in our DFT code, 10 runs (230 atoms): 184 to 433 s each on 16 vCPUs (AMD EPYC)."]}